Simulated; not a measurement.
{"formula": "Pt3IrTe8", "space_group": "C2/m", "property": "optical response and colour of a metal", "method": {"name": "r²SCAN+rVV10", "program": "dft", "known_error": "In our tests on 21 metals, its reflectance near 633 nm missed the measured one by 4 percentage points in the median, but by 19 to 28 in copper, TiN and AuAl₂, and in an earlier test by 38 in VN."}, "notes": ["The spectrum is that of independent particles, without local fields or spin–orbit coupling. The free electrons' damping isn't calculated, but taken as 0.1 eV. The transitions between bands are smeared by 0.1 eV, and their lifetimes, which would smooth peaks and dips, are left out.", "A reflectance is a flat surface's at normal incidence, and the colour is that of its mirror reflection in daylight. They and ε are means over polarisations. The film is free-standing and has that mean ε, and the sunlight is AM1.5G. The sphere is far smaller than the wavelength, and a value for a range is a mean over photon energy.", "Local fields would change ε most for light polarised perpendicular to its layers.", "The lowest plasmon is taken as the first energy at which ε₁ rises through zero with an ε₂ under 2, or under 5 if that zero is sharp. The strongest peak of energy loss can lie far higher. Over 8 eV ε₁ often grazes zero, so the plasmon can be many eV wide, and another zero could have counted. Its energy hasn't been tested against measurement."], "structure": {"cell": {"a": 10.624, "b": 8.051, "c": 8.77, "beta": 127.35}, "sites": [["Pt", "2a", 0, 0, 0], ["Pt", "4f", 0.25, 0.25, 0.5], ["Ir", "2b", 0, 0.5, 0], ["Te", "4i", 0.2091, 0, 0.6712], ["Te", "4i", 0.293, 0, 0.3334], ["Te", "8j", 0.0455, 0.2538, 0.8365]], "relaxed_in": "r²SCAN+rVV10", "starting_structure": "a guess, made by putting other elements into another crystal's structure, and relaxing or resizing it with learned potentials"}, "values": {"unscreened_plasma_energy_of_free_electrons_eV": 3.6, "least_unscreened_plasma_energy_over_polarisations_eV": 2.9, "polarisation_of_plasmon_and_onset": "in the direction in which the crystal conducts best", "lowest_plasmon_eV": 19.24, "interband_onset_eV": null, "reflectance_percent": {"450 nm": 58, "550 nm": 58, "633 nm": 57, "650 nm": 57}, "permittivity_at_633_nm": {"ε1": 0.82, "ε2": 25}, "interband_ε2": {"0.5 eV": 23, "0.75 eV": 28, "1 eV": 36, "1.25 eV": 31, "1.5 eV": 29, "2 eV": 25, "3 eV": 13, "5 eV": 6.8}, "colour_CIELAB": {"L*": 81, "a*": -1, "b*": 0, "C*": 1}, "sunlight_absorbed_by_an_opaque_piece_percent": 43, "daylight_through_a_10_nm_film_percent": 18, "width_of_hyperbolic_range_eV": 0.0, "absorption_of_a_small_sphere_in_water_um2_per_um3": {"400 to 700 nm": 14, "700 to 1350 nm": 3.9}, "mean_interband_ε2_from_800_to_2500_nm": 30}, "ground_state": {"method": "r²SCAN+rVV10", "program": "dft", "energy_above_hull_meV_per_atom": 0, "magnetic_order": "none"}, "notes_on_the_results": {"notes": ["The free electrons' plasma energy is 3.60 eV (3.9 along b, 3.9 perpendicular to the ab plane and 2.9 along a). The plasmon is given for light polarised in the direction in which the crystal conducts best. That polarisation's ε₁ first rises through zero at 0.56 eV, but with an ε₂ of 34 that is too damped to count as a plasmon. The lowest zero that is sharp, or has little loss, is the plasmon at 19.24 eV.", "Up to 8 eV, the mean ε₂ of the transitions between bands has local peaks of 36 at 1.0 eV and 9.2 at 4.6 eV. For light polarised in the direction in which the crystal conducts best, the ε₂ of the transitions between bands is already over 1 at 0.3 eV, the lowest energy that is looked at, so no onset is given. A clear window, in which it stays under 1 just above the plasmon, is looked for only where the plasmon lies under 5 eV.", "At 633 nm, by axis, ε is −2.9 + 28i along b, −2.2 + 26i nearly perpendicular to the ab plane and 7.6 + 22i at 4° from a. Depending on the polarisation, the reflectance runs from 51 to 61%, a contrast of 10 points.", "The absorption of a small sphere of it in water has no strong, clear peak between 0.5 and 5 eV, but rises to 72 μm² per μm³ by 5 eV. The sphere's plasmon needs ε₁ near −3.5 and a small ε₂.", "From 1.66 eV to 2.52 eV, ε₁ is negative for one polarisation and positive for another, and that is the widest of several such stretches. But to count as hyperbolic it has to be larger in size than ε₂ in both, and no such range is 0.05 eV wide. Within that stretch it comes nearest at 2.25 eV, where ε is −5.4 + 23i along b and 5.7 + 23i at 5° from a."]}, "run_times": {"this_property": ["r²SCAN+rVV10 single point with independent-particle optics (12 atoms, 192 k-points, 48-point k-mesh for the optics, 203 bands, k·p interpolation between the k-points): 78 s on 16 vCPUs (AMD EPYC)."]}}